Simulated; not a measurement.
{"formula": "K2NaTlBr4", "space_group": "P2/m", "property": "electric field gradients and quadrupole couplings", "method": {"name": "r²SCAN+rVV10", "program": "dft", "known_error": "In our tests on 74 crystals, 83 quadrupole couplings of various elements lay typically 10% from the measured ones, and within 25% four times in five, though small ones can be far off."}, "notes": ["The gradients are for atoms at rest. Vzz is the tensor's principal value of largest size. A coupling is the size of eQVzz/h, for the isotope's tabulated quadrupole moment Q (Stone, IAEA, INDC(NDS)-0833, 2021). A site's number counts its element's sites in the structure's order.", "Spin–orbit coupling is left out, which can move the gradients at and beside Tl. In our tests it moved some heavy elements' by next to nothing, and Bi's in Bi₂Se₃ by over half.", "We haven't compared a gradient at Tl with measurement, so the known error doesn't cover it.", "The remaining notes are on the crystal's structure and ground state.", "Without spin–orbit coupling, the gap in r²SCAN+rVV10 of a halide of Tl or Pb is typically about 10% too narrow.", "With spin–orbit coupling a gap in r²SCAN+rVV10 is usually too narrow, so it needn't be nearer the real one than the gap without."], "caution": "Some of these results are doubtful; see the notes after them.", "structure": {"cell": {"a": 7.811, "b": 4.525, "c": 7.954, "beta": 109.21}, "sites": [["K", "1a", 0, 0, 0], ["K", "1f", 0, 0.5, 0.5], ["Na", "1e", 0.5, 0.5, 0], ["Tl", "1g", 0.5, 0, 0.5], ["Br", "2m", 0.2652, 0, 0.7697], ["Br", "2n", 0.2556, 0.5, 0.2341]], "relaxed_in": "r²SCAN+rVV10", "starting_structure": "a calculated one from the Alexandria database"}, "values": {"sites": {"K1": {"Vzz_1e21_V_per_m2": 0.46, "asymmetry": 0.91, "isotope": "39K", "quadrupole_coupling_size_MHz": 0.665, "highest_NQR_line_MHz": 0.375}, "K2": {"Vzz_1e21_V_per_m2": -0.45, "asymmetry": 0.2, "isotope": "39K", "quadrupole_coupling_size_MHz": 0.662, "highest_NQR_line_MHz": 0.333}, "Na": {"Vzz_1e21_V_per_m2": 0.115, "asymmetry": 0.02, "isotope": "23Na", "quadrupole_coupling_size_MHz": 0.289, "highest_NQR_line_MHz": 0.144}, "Tl": {"Vzz_1e21_V_per_m2": -2.81, "asymmetry": 0.46}, "Br1": {"Vzz_1e21_V_per_m2": -1.26, "asymmetry": 0.13, "Vzz_axis": "at 78° to its shortest bond (to Na)", "isotope": "79Br", "quadrupole_coupling_size_MHz": 9.4, "highest_NQR_line_MHz": 4.71}, "Br2": {"Vzz_1e21_V_per_m2": 1.42, "asymmetry": 0.52, "Vzz_axis": "at 20° to its shortest bond (to Na)", "isotope": "79Br", "quadrupole_coupling_size_MHz": 10.6, "highest_NQR_line_MHz": 5.52}}}, "ground_state": {"method": "r²SCAN+rVV10", "program": "dft", "energy_above_hull_meV_per_atom": 31, "magnetic_order": "none"}, "notes_on_the_results": {"notes": ["By Löwdin's projections, Br1's p orbital along the axis of Vzz holds 1.87 electrons, and the two across it 1.91 each on average; Br2's p orbital along the axis of Vzz holds 1.90 electrons, and the two across it 1.86 each on average. These counts move charge from anions to cations, so they compare only between sites with like neighbours, and to about 0.03 electron. In our tests an imbalance of under 0.2 electron followed the gradient poorly.", "Where the asymmetry is near 1, Vzz's sign and axis say little."]}, "run_times": {"this_property": ["r²SCAN+rVV10 single point with electric field gradients (8 atoms, 128 k-points): 16 s on 4 vCPUs (Intel Xeon).", "r²SCAN+rVV10 single point (8 atoms, 128 k-points): 23 s on 4 vCPUs (Intel Xeon).", "Together these used 2.6 vCPU-minutes."]}}